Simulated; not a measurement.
{"formula": "BiBO3", "space_group": "Pna2_1", "property": "refractive index and optical absorption", "method": {"name": "r²SCAN by independent particles, moved to HSE06's gap, without excitons, local fields, phonons or spin–orbit coupling", "program": "dft", "known_error": "In our tests on 54 crystals with direct gaps over 1.2 eV, it missed the refractive index measured below the gap by 3% on average, while Abbe numbers were about a quarter too high, and absorption near the edge was often only half the measured."}, "notes": ["If p, d or f levels of Bi form a band edge, spin–orbit coupling mixes them, which can shrink the spread between polarisations.", "The onsets share the error of HSE06's gap. In our tests on 56 compounds of Tl, Pb or Bi, HSE06 without spin–orbit coupling missed the measured gap by 0.5 eV on average, and was usually too wide.", "Coordinates of k are in the reciprocal axes of the conventional cell.", "The remaining notes are on the crystal's structure and ground state.", "With spin–orbit coupling a gap in r²SCAN is usually too narrow, so it needn't be nearer the real one than the gap without."], "caution": "Some of these results are doubtful; see the notes after them.", "values": {"refractive_index_at_long_wavelengths": 2.08, "electronic_permittivity": 4.34, "refractive_index_at_589_nm": 2.14, "refractive_index_at_589_nm_by_polarisation": {"along a": 2.09, "along b": 2.16, "along c": 2.18}, "birefringence_at_long_wavelengths": 0.076, "birefringence_at_589_nm": 0.09, "abbe_number": 26, "onset_of_direct_absorption_at_1_per_μm_eV": 4.88, "onset_above_band_gap_eV": 0.06, "onset_of_direct_absorption_at_10_per_μm_eV": 5.1, "direct_absorption_at_589_nm_per_μm": 0, "efficiency_of_an_ideal_solar_cell_0.5_μm_thick_by_direct_absorption_percent": 0.0}, "structure": {"cell": {"a": 6.281, "b": 5.394, "c": 7.496}, "sites": [["Bi", "4a", 0.1557, 0.0612, 0], ["B", "4a", 0.1199, 0.5655, 0.1742], ["O", "4a", 0.0196, 0.414, 0.5362], ["O", "4a", 0.1507, 0.7607, 0.2919], ["O", "4a", 0.2529, 0.3624, 0.1916]], "relaxed_in": "r²SCAN", "starting_structure": "a calculated one from the Alexandria database"}, "ground_state": {"method": "r²SCAN", "program": "dft", "energy_above_hull_meV_per_atom": 45, "magnetic_order": "none"}, "notes_on_the_results": {"notes": ["Every transition is moved up by 0.68 eV, which makes the least direct gap 4.88 eV, as in HSE06. The band gap in HSE06 is 4.82 eV, and without phonons nothing is absorbed between the two.", "The transition across r²SCAN's least direct gap, at a point near k = (0, 0.12, 0), is allowed: its Kane energy 2|p|²/m is 1.76 eV, as a mean over polarisations (0.00 along a, 0.35 along b and 4.9 along c).", "Some polarisation reaches 1 per μm at 4.88 eV, and at 5.04 eV all of them do, a spread of 0.16 eV. By axis, it is first reached at 5.04 eV along a, 4.96 eV along b and 4.88 eV along c.", "Up to 12 eV, the mean ε₂, smoothed by 0.1 eV, has peaks of 4.9 at 5.5 eV and 6.8 at 7.6 eV.", "Spin–orbit coupling, which is left out, narrows the least direct gap by 1.03 eV, and may move the onsets by as much.", "The remaining notes are on the crystal's structure and ground state.", "Another structure of this formula, a measured one (COD 7209481) in space group P2_1/c, lies 45 meV per atom below the crystal.", "Without spin–orbit coupling, a wide gap in r²SCAN of an oxide of Bi is typically within about 10% of the measured edge of absorption."]}, "run_times": {"this_property": ["HSE06 single point with band energies (20 atoms, 24 k-points, bands at 7 k-points): 18 s on 16 vCPUs (AMD EPYC).", "r²SCAN single point with independent-particle optics (20 atoms, 72 k-points, 36-point k-mesh for the optics, 129 bands, k·p interpolation between the k-points): 71 s on 4 vCPUs (AMD EPYC).", "r²SCAN single point with independent-particle optics (20 atoms, 72 k-points, 1 k-point for the optics, 34 empty bands): 37 s on 4 vCPUs (AMD EPYC).", "Together these used 12 vCPU-minutes."]}}